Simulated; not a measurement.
{"formula": "Bi5O7I", "space_group": "C2/m", "property": "Bader charges", "method": {"name": "r²SCAN+rVV10, with Bader's analysis of the density", "program": "our DFT code", "known_error": "In our tests on over 100 crystals, our DFT code's and VASP's mean charges of an element differed by 0.01 e in the median, and by about 0.3 e at most, in perchlorates, where our DFT code's match a calculation with all the electrons."}, "notes": ["Sites are numbered by element in the order of the structure's list, and are given only where an element's atoms differ by 0.05 e or more.", "A Bader charge is not an oxidation state: in a salt it's usually smaller, and in an alloy it also counts how the atoms share the space.", "Our own script averages the atoms' charges, and gives any maximum of the density on a bond between two like atoms of a non-metal or metalloid to those atoms.", "The values leave out spin–orbit coupling.", "The remaining notes are on the crystal's structure and ground state.", "Without spin–orbit coupling, a wide gap in r²SCAN+rVV10 of an oxide of Bi is typically within about 10% of the measured edge of absorption.", "With spin–orbit coupling a gap in r²SCAN+rVV10 is usually too narrow, so it needn't be nearer the real one than the gap without."], "caution": "The crystal's structure or ground state is in some doubt; see the notes after the results.", "values": {"mean_charges_e": {"Bi": 1.87, "O": -1.24, "I": -0.68}, "charges_of_unlike_sites_e": {"Bi1": 1.82, "Bi2": 1.82, "Bi3": 1.84, "Bi4": 2.0, "Bi5": 1.87}, "mean_basin_volumes_Å3": {"Bi": 20.3, "O": 13.8, "I": 45.5}}, "structure": {"cell": {"a": 18.27, "b": 4.237, "c": 13.215, "beta": 107.83}, "sites": [["Bi", "4i", 0.0271, 0, 0.3598], ["Bi", "4i", 0.0986, 0, 0.1237], ["Bi", "4i", 0.2433, 0, 0.8707], ["Bi", "4i", 0.2952, 0, 0.6334], ["Bi", "4i", 0.3793, 0, 0.4125], ["O", "4i", 0.0914, 0, 0.5222], ["O", "4i", 0.1217, 0, 0.2939], ["O", "4i", 0.1991, 0, 0.7067], ["O", "4i", 0.2135, 0, 0.1205], ["O", "4i", 0.2714, 0, 0.4373], ["O", "4i", 0.3549, 0, 0.8349], ["O", "4i", 0.4352, 0, 0.5907], ["I", "4i", 0.4243, 0, 0.1233]], "relaxed_in": "r²SCAN+rVV10", "starting_structure": "a calculated one from the Materials Project"}, "ground_state": {"method": "r²SCAN+rVV10", "program": "our DFT code", "energy_above_hull_meV_per_atom": 12, "magnetic_order": "none"}, "notes_on_the_results": {"notes": ["The remaining notes are on the crystal's structure and ground state.", "The crystal lies 12 meV per atom above another structure of this formula, a measured one (COD 8104133) in space group Ibca.", "The ground state's band edges weren't searched for again with spin–orbit coupling, so its gap with that may be too wide."]}, "run_times": {"this_property": ["Our DFT code, r²SCAN+rVV10 single point with Bader charges (26 atoms, 96 k-points): 21 s on 16 vCPUs (AMD EPYC)."]}}